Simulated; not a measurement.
{"formula": "La2Ni2Ga", "space_group": "Cmmm", "property": "electric field gradients and quadrupole couplings", "method": {"name": "r²SCAN", "program": "our DFT code", "known_error": "In our tests on 74 crystals, 83 quadrupole couplings of various elements lay typically 10% from the measured ones, and within 25% four times in five, though small ones can be far off."}, "notes": ["The gradients are for atoms at rest. Vzz is the tensor's principal value of largest size. A coupling is the size of eQVzz/h, for the isotope's tabulated quadrupole moment Q (Stone, IAEA, INDC(NDS)-0833, 2021).", "The gradient at Ni is less sure than the known error says. In our repeats of gradients over 0.3 × 10²¹ V/m² that passed our other checks, our DFT code's and VASP's sizes differed by over a quarter at 17 of 48 sites of Ni and 12 of 44 of Ir, against 4% of all others."], "caution": "Some of these results are doubtful; see the notes after them.", "structure": {"cell": {"a": 3.951, "b": 13.929, "c": 3.907}, "sites": [["La", "4i", 0, 0.1292, 0], ["Ni", "4j", 0, 0.3032, 0.5], ["Ga", "2c", 0.5, 0, 0.5]], "relaxed_in": "r²SCAN", "starting_structure": "a calculated one from the Alexandria database"}, "values": {"sites": {"La": {"Vzz_1e21_V_per_m2": -6.76, "asymmetry": 0.64, "isotope": "139La", "quadrupole_coupling_size_MHz": 33.7, "highest_NQR_line_MHz": 6.9}, "Ni": {"Vzz_1e21_V_per_m2": 6.07, "asymmetry": 0.53, "isotope": "61Ni", "quadrupole_coupling_size_MHz": 23.8, "highest_NQR_line_MHz": 12.4}, "Ga": {"Vzz_1e21_V_per_m2": -5.33, "asymmetry": 0.21, "Vzz_axis": "along b (towards a neighbouring Ni)", "isotope": "69Ga", "quadrupole_coupling_size_MHz": 22.0, "highest_NQR_line_MHz": 11.1}}}, "ground_state": {"method": "r²SCAN", "program": "our DFT code", "energy_above_hull_meV_per_atom": 41, "magnetic_order": "none"}, "notes_on_the_results": {"notes": ["By Löwdin's projections, Ga's p orbital along the axis of Vzz holds 0.84 electrons, and the two across it 0.69 each on average. These counts move charge from anions to cations, so they compare only between sites with like neighbours, and to about 0.03 electron. In our tests an imbalance of under 0.2 electron followed the gradient poorly.", "At La and Ni, a coarser mesh of k-points may change the gradient by up to a quarter, or by 0.04 × 10²¹ V/m² where it is small.", "The remaining notes are on the crystal's structure and ground state.", "Another structure of this formula, one from Alexandria in space group C2/c, lies 29 meV per atom below the crystal."]}, "run_times": {"this_property": ["Our DFT code, r²SCAN single point with electric field gradients (5 atoms, 3,822 k-points): 24 s on 16 vCPUs (Intel Xeon).", "Our DFT code, r²SCAN single point with electric field gradients (5 atoms, 1,728 k-points): 39 s on 4 vCPUs (Intel Xeon).", "Our DFT code, r²SCAN single point (5 atoms, 880 k-points): 41 s on 4 vCPUs (Intel Xeon).", "Together these used 12 vCPU-minutes."]}}